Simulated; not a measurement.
{"formula": "Fe(C10H6O2N)2(C2H6O)2·4H2O", "space_group": "P-1", "property": "a calculation that gave no result", "of": {"calculation": "a Mössbauer calculation", "settings": {"element": "Fe"}}, "method": {"name": "a Mössbauer calculation, for the crystal as relaxed in r²SCAN+rVV10", "program": "dft"}, "notes": ["The remaining notes are on the crystal's structure and ground state.", "Without a U, the gap in r²SCAN+rVV10 of a compound with moments on an open d shell can be several times too narrow.", "r²SCAN+rVV10 can choose the wrong magnetic order, or give one to a crystal that really has none."], "caution": "The crystal's structure or ground state is in some doubt; see the notes after the results.", "structure": {"cell": {"a": 7.209, "b": 8.744, "c": 10.788, "alpha": 78.34, "beta": 72.59, "gamma": 70.5}, "sites": [["N", "2i", 0.1012, 0.2212, 0.9372], ["H", "2i", -0.0172, 0.0511, 0.6371], ["H", "2i", 0.1218, 0.2634, 0.3938], ["H", "2i", 0.1467, 0.7179, 0.7133], ["H", "2i", 0.1788, 0.727, 0.1884], ["H", "2i", 0.193, 0.9938, 0.5415], ["H", "2i", 0.2079, 0.9339, 0.7613], ["H", "2i", 0.2862, 0.4839, 0.3404], ["H", "2i", 0.2729, 0.6853, 0.4616], ["H", "2i", 0.37, 0.8991, 0.8431], ["H", "2i", 0.3337, 0.9722, 0.3052], ["H", "2i", 0.3378, 0.2111, 0.6017], ["H", "2i", 0.357, 0.5697, 0.8663], ["H", "2i", 0.3571, 0.409, 0.5373], ["H", "2i", 0.4544, 0.32, 0.0247], ["H", "2i", 0.4954, 0.2426, 0.4434], ["H", "2i", 0.4322, 0.7088, 0.3027], ["Fe", "1a", 0, 0, 0], ["C", "2i", 0.0458, 0.3555, 0.8509], ["C", "2i", 0.0739, 0.3684, 0.3251], ["C", "2i", 0.0756, 0.6211, 0.7333], ["C", "2i", 0.1082, 0.63, 0.21], ["C", "2i", 0.1382, 0.4843, 0.8226], ["C", "2i", 0.1666, 0.4943, 0.2953], ["C", "2i", 0.2432, 0.215, 0.9956], ["C", "2i", 0.2889, 0.471, 0.8859], ["C", "2i", 0.2898, 0.0703, 0.0938], ["C", "2i", 0.3413, 0.336, 0.9725], ["C", "2i", 0.38, 0.7504, 0.3999], ["C", "2i", 0.4424, 0.2794, 0.5422], ["O", "2i", 0.1279, 0.0289, 0.6289], ["O", "2i", 0.1973, 0.9645, 0.1089], ["O", "2i", 0.2426, 0.8801, 0.8453], ["O", "2i", 0.2668, 0.9198, 0.3895], ["O", "2i", 0.4127, 0.0594, 0.1587]], "relaxed_in": "r²SCAN+rVV10", "starting_structure": "a measured one from the Crystallography Open Database"}, "ground_state": {"method": "r²SCAN+rVV10", "program": "dft", "energy_above_hull_meV_per_atom": 132, "magnetic_order": "ferromagnetic", "kind_of_order_is_decided_in_this_method": false}, "notes_on_the_results": {"notes": ["The electrons settled in another state when they were calculated again.", "The remaining notes are on the crystal's structure and ground state.", "Its volume ends 8% smaller than in the measured structure from which it began. The calculation leaves out thermal and zero-point expansion.", "The magnetic order is undecided, since the lowest states are too close to rank with confidence. The spins lie 7.2 Å or more apart and hardly couple, so they would be paramagnetic at all but the lowest temperatures.", "The gap depends on the order: in r²SCAN+rVV10 and on the same k-points, another state, with opposed spins and no net moment, has a gap that is 0.07 eV wider."]}, "run_times": {"this_calculation": ["r²SCAN+rVV10 single point with electric field gradients, 2 runs (69 atoms, 72 k-points, spin-polarised): 5.8 to 8.1 min each on 16 vCPUs (Intel Xeon).", "r²SCAN+rVV10 single point with electric field gradients (69 atoms, 72 k-points, spin-polarised): 5.1 min on 32 vCPUs (Intel Xeon).", "Together these used 6.4 vCPU-hours."]}}